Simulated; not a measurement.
{"formula": "V5Si", "space_group": "Cmmm", "property": "plasma frequency and Fermi velocity", "method": {"name": "r²SCAN", "program": "The DFT code and BoltzTraP2 26.3.1", "known_error": "In our tests on 28 metals, its plasma frequencies missed the measured ones by 13% in the median and were mostly too high, most of all in the magnets Fe and FeSn, at 1.7 and 2.6 times the measured."}, "notes": ["BoltzTraP2 interpolated the bands from 560 irreducible k-points. The sums over the Fermi surface are at 300 K, without spin–orbit coupling. The plasma frequency is Drude's, unscreened. All electrons are taken to have one mean free path λ, which isn't calculated. Correlations that make electrons heavier are left out.", "These are the figures of the magnetic order that is given, and can change much with that order."], "caution": "The crystal's structure or ground state is in some doubt; see the notes after the results.", "structure": {"cell": {"a": 4.076, "b": 12.319, "c": 3.12}, "sites": [["V", "2a", 0, 0, 0], ["V", "4i", 0, 0.3305, 0], ["V", "4j", 0, 0.1595, 0.5], ["Si", "2c", 0.5, 0, 0.5]], "relaxed_in": "r²SCAN", "starting_structure": "a calculated one from the Alexandria database"}, "values": {"plasma_frequency_eV": 3.17, "rms_fermi_velocity_1e5_m_per_s": 2.56, "resistivity_times_mean_free_path_1e-16_ohm_m2": 13.8, "lowest_plasma_frequency_eV": 2.7, "highest_plasma_frequency_eV": 3.88, "resistivity_times_mean_free_path_along_best_axis_1e-16_ohm_m2": 9.02, "resistivity_times_mean_free_path_along_worst_axis_1e-16_ohm_m2": 18.8}, "ground_state": {"method": "r²SCAN", "program": "dft", "energy_above_hull_meV_per_atom": 69, "magnetic_order": "antiferromagnetic", "kind_of_order_is_decided_in_this_method": false}, "notes_on_the_results": {"notes": ["The plasma frequency is 3.88 eV along c, 2.79 along a and 2.70 along b, with a root mean square of 3.17. On their own k-mesh, these sums have 0.77 states per eV and atom at the Fermi level.", "The resistivity times λ is 9.02 × 10⁻¹⁶ Ω m² along c, 18.6 along b and 18.8 along a, with a harmonic mean of 13.8.", "The remaining notes are on the crystal's structure and ground state.", "The magnetic order is undecided, since the lowest states are too close to rank with confidence. Only some starts reach its moments, and DFT often gives such a metal moments that the real one lacks, so this one's may not be real."]}, "run_times": {"this_property": ["r²SCAN single point with band energies, 5 runs (12 atoms, 540 k-points, spin-polarised): from 21 s (bands at 93 k-points) to 40 s (bands at 320 k-points) on 16 vCPUs (AMD EPYC), summing to 2.7 min.", "BoltzTraP2, band interpolation and Boltzmann transport, 3 runs (12 atoms): from 6 s (22 bands, 560 irreducible k-points) to 9 s (22 bands, 221 irreducible k-points) on 4 vCPUs (AMD EPYC), summing to 23 s.", "Together these used 45 vCPU-minutes."]}}